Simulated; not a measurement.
{"formula": "Rb2Cd2Si2O7", "space_group": "P-31m", "property": "relaxed structure and formation energy", "method": {"name": "r²SCAN", "program": "dft", "known_error": "On oxides and halides in our tests, it missed measured formation enthalpies by 0.07 eV per atom and volumes by 1% on average. Its competing phases and elements may have used any of our builds. Put on one zero, their energies agreed within 0.13 meV per atom in nine of ten, but about one magnetic run in fifty ended in another state."}, "notes": ["A learned potential took the relaxation's first steps, and DFT finished it. No distortion of lower symmetry was looked for, except any that an order of spins or orbitals brings, so the crystal may be unstable against one.", "The hull is built from a list of measured and predicted phases of these elements, in the same method. Most of those were relaxed by a learned potential and then loosely by DFT, which in a few left the potential's cell as it was.", "A label such as O1 counts that element's sites, in the structure's order.", "The formation energy is relative to bcc Rb, hcp Cd, diamond Si and O₂ molecules.", "Our list of phases has no other structure of this formula, so none was compared.", "The gap in r²SCAN is typically 20 to 30% too narrow, by our tests."], "values": {"formation_energy_eV_per_atom": -2.255, "energy_above_hull_meV_per_atom": 21, "cohesive_energy_eV_per_atom": 4.78, "band_gap_eV": 3.2, "gap_is_direct": false, "least_direct_gap_eV": 3.61, "density_g_per_cm3": 5.34, "volume_Å3_per_atom": 13.5, "magnetic_order": "none", "dimensions_of_bonding": 3, "is_polar": false, "nearest_neighbours_Å": {"Si–O": 1.63, "Cd–O": 2.35, "Rb–O": 2.87}, "neighbours": {"Rb": "9 O (6 at 2.87 and 3 at 3.13 Å) and 3 Rb at 3.13 Å", "Cd": "6 O at 2.35 Å and 3 Cd at 3.13 Å [CdO₆ octahedron, angles 83 to 96°]", "Si": "4 O (3 at 1.63 and 1 at 1.70 Å) [SiO₄ tetrahedron, angles 105 to 114°]", "O1": "2 Si at 1.70 Å (180° apart) and 6 Rb at 3.13 Å", "O2": "1 Si at 1.63 Å, 2 Cd at 2.35 Å and 2 Rb at 2.87 Å"}, "shortest_distances_of_other_pairs_Å": {"Si–Si": 3.4, "Rb–Cd": 3.45, "Rb–Si": 3.56, "Cd–Si": 3.58}, "lowest_mixture_of_other_formulas": [{"formula": "Rb4Si3O8", "space_group": "P-1", "share_of_atoms": 0.577, "formation_energy_eV_per_atom": -2.643, "structure_is_by_analogy": true}, {"formula": "Cd2SiO4", "space_group": "Fddd", "share_of_atoms": 0.269, "formation_energy_eV_per_atom": -2.073, "structure_is_from": "the Materials Project"}, {"formula": "CdO", "space_group": "Fm-3m", "share_of_atoms": 0.154, "formation_energy_eV_per_atom": -1.257, "structure_is_from": "the Materials Project"}], "energy_above_that_mixture_meV_per_atom": 21}, "structure": {"cell": {"a": 5.421, "c": 6.894}, "sites": [["Rb", "2c", "1/3", "2/3", 0], ["Cd", "2d", "1/3", "2/3", 0.5], ["Si", "2e", 0, 0, 0.2469], ["O", "1a", 0, 0, 0], ["O", "6k", 0.2911, 0, 0.3071]], "relaxed_in": "r²SCAN", "before_relaxation": {"source": "a calculated one, made by putting other elements into a structure from the Materials Project or the Crystallography Open Database and relaxing it with the learned potential PET-OMat", "space_group": "P-31m", "cell": {"a": 5.504, "c": 6.976}, "sites": [["Rb", "2c", "1/3", "2/3", 0], ["Cd", "2d", "1/3", "2/3", 0.5], ["Si", "2e", 0, 0, 0.2462], ["O", "1a", 0, 0, 0], ["O", "6k", 0.2902, 0, 0.3055]]}}, "notes_on_the_results": {"notes": ["Through its 6 O, Cd shares edges with 3 Cd, and corners with 6 Si. Through its 4 O, Si shares corners with 6 Cd and 1 Si (Si–O–Si 180°). That count leaves out Rb.", "No moments survive from a start with parallel spins.", "The band gap is indirect, from a point near k = (0.33, 0.33, 0.49) to Γ. The least direct gap lies at Γ. Here k is in the reciprocal axes of the conventional cell."]}, "run_times": {"relaxation_and_ground_state": ["The learned potential PET-MAD, first guess at the structure, which DFT may not use (13 atoms): 11 s on 4 vCPUs (AMD EPYC).", "r²SCAN single point, 2 runs (13 atoms): 17 s (81 k-points, spin-polarised) and 19 s (294 k-points) on 4 vCPUs (Intel Xeon).", "r²SCAN relaxation (13 atoms, 81 k-points, 5 steps): 15 s on 4 vCPUs (Intel Xeon).", "r²SCAN single point with band energies, 3 runs (13 atoms, 81 k-points): from 11 s (bands at 9 k-points) to 22 s (bands at 55 k-points) on 4 vCPUs (Intel Xeon), summing to 45 s.", "Together these used 7.1 vCPU-minutes."]}}